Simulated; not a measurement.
{"formula": "RbCl", "space_group": "Fm-3m", "property": "the electronic and static permittivities, Born charges and optical vibrations at Γ", "method": {"name": "the dielectric response, starting from the crystal as relaxed in HSE06", "program": "our DFT code", "run_in": "HSE06", "as_run": ["Our DFT code calculated the response to a field and the vibrations at Γ by perturbation theory in HSE06, for the relaxed crystal."], "by_quantity": ["birefringence: HSE06, of the electrons alone, at long wavelengths; in size", "refractive index: HSE06, of the electrons alone, at long wavelengths"], "in_general": "Perturbation theory gives the electronic permittivity and, except in most magnets, the Born charges. Where it can't take the ground state's functional, another stands in. Harmonic vibrations give the ions' part. Against measurements, r²SCAN's electronic permittivity was typically 5% off (HSE06's 2%), at worst 31% high or 66% low, and the top frequency 3%. Across 120 crystals, r²SCAN's static permittivity was typically 4% off below 20, and 21% above. Our DFT code gives the electrons' response and force constants. A repeat uses VASP. Our own scripts take slopes where runs give only forces or Berry phases, impose symmetry and sum rules, find the modes, and apply Gonze and Lee's formulas."}, "notes": ["Our DFT code calculated the response to a field and the vibrations at Γ by perturbation theory in HSE06, for the relaxed crystal."], "structure": {"cell": {"a": 6.659}, "sites": [["Rb", "4a", 0, 0, 0], ["Cl", "4b", 0.5, 0.5, 0.5]], "relaxed_in": "HSE06", "starting_structure": "a measured one from the Crystallography Open Database"}, "values": {"electronic_permittivity": 2.2, "static_permittivity": 5.4, "refractive_index": 1.482, "birefringence": 0, "lowest_optical_vibration_at_Γ_in_cm⁻¹": 106, "highest_vibration_at_Γ_without_the_longitudinal_shift_in_cm⁻¹": 106, "highest_vibration_at_Γ_with_the_longitudinal_shift_in_cm⁻¹": 166}, "notes_on_the_results": {"notes": ["Electronic permittivity ε∞, with the ions held: 2.20. Well below the gap and above the vibrations, the mean gives a refractive index of 1.482.", "Born charges in e, as means over directions: Rb +1.16, Cl −1.16.", "Static permittivity, with the ions free and the cell held: 5.37. The ions' part comes from the vibration at 106 cm⁻¹, whose kinetic energy is 71% Cl and 29% Rb.", "Optical vibrations at Γ, without the longitudinal shift, in cm⁻¹: 106* (×3). Those marked * are infrared-active. With the field that a long polar wave brings, the highest frequency in any direction is 166 cm⁻¹."]}, "run_times": {"this_calculation": ["Our DFT code, HSE06 DFPT Γ-point phonons with their ground state (2 atoms, 5×5×5 k-mesh): 22 s on 16 vCPUs (Intel Xeon).", "Our DFT code, HSE06 single point (2 atoms, 3×3×3 k-mesh): 4 s on 16 vCPUs (Intel Xeon).", "Our DFT code, HSE06 DFPT permittivity and Born charges with their ground state (2 atoms, 3×3×3 k-mesh, 4×4×4 k-mesh for the field's response in a reduced basis, 3×3×3 k-mesh for the exact exchange in that response): 22 s on 16 vCPUs (Intel Xeon).", "Together these used 13 vCPU-minutes."]}}